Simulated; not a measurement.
{"stack_from_the_bottom_up": "W(110) | Al(111)", "subject": "The electrical resistance and the adhesion of a clean, sharp join of two conductors, as at the floor of a via in a chip's wiring.", "series": ["Sharp joins with W(110) (what changes is the other conductor, and with it the match of the lattices)", "Sharp joins with Al(111) (what changes is the other conductor, and with it the match of the lattices)"], "method": {"structure": "Plane-wave PAW r²SCAN in our DFT code, at 0 K, with a smooth cutoff centred on 450 eV and no spin–orbit coupling. The slab has 144 atoms and 102 Å², with vacuum beyond it and a dipole correction. Its crystals share one plane lattice, at which each bulk was relaxed along the normal. Each lead's outer planes keep that bulk's spacing, and the upper ones move as one block. The rest was relaxed with 10 k-points in the plane and 0.2 eV of Gaussian smearing, without spin.", "search": "The learned potentials PET-MAD-XS and PET-MAD proposed forms, in 450 relaxations and short anneals. Those varied each crystal's translation and twin, and the number of each lead's atoms at its face (by whole formula units), which come from or go to its bulk. 2 of 2 independent searches ended within 0.01 J/m² of PET-MAD's lowest. r²SCAN relaxed 7 forms, and the lowest that kept both leads' crystals whole is given. The faces, their terminations and orientation, and the repeat were chosen, and not searched. The interfaces were kept sharp, so mixing and reaction weren't tried.", "resistance": "Landauer transmission at zero bias between two semi-infinite perfect crystals, from plane-wave PAW DFT in our DFT code, in r²SCAN, PBEsol, LAK (the meta-GGA of Lebeda, Aschebrock and Kümmel) and PBEsol+SOC (with spin–orbit coupling), all on one structure. The junction's potential comes from a slab of 274 atoms, with about 15 Å or more of each crystal, k-points that span 38 Å or more, a Gaussian smearing of 0.1 eV and no search for lower electronic states. Each crystal's potential comes from a bulk run of its own. The plane waves fade out smoothly around 330 eV in r²SCAN, 330 eV in PBEsol, 570 eV in LAK and 330 eV in PBEsol+SOC. The conductance per area, G, is averaged over the electrons' energies at 300 K, with the atoms at rest, and is summed over 50 inequivalent k-points in r²SCAN, on a fixed mesh of 12×8. With G₁ and G₂ the perfect crystals' ballistic conductances, the specific resistance is 1/G − (1/G₁ + 1/G₂)/2, a formula that takes the arriving electrons' directions to be randomised. 1 fΩ m² is 10⁻¹⁵ Ω m².", "adhesion": "The work of adhesion parts two materials. A bare lead is left with a perfect, pure face, for which any atoms come from or go to its bulk. Each half keeps the stack's plane lattice, and was shaken and relaxed by r²SCAN, with no search for reconstructions. The energies are single points with 18 k-points and 0.15 eV of smearing, extrapolated to none, each with a search for lower electronic states, which tries other magnetic orders in r²SCAN only. PBEsol and RPBE use r²SCAN's structures, scaled evenly to their own mean volume of the two leads."}, "checks_and_errors": {"resistance": "This method missed its lab check. On sharp joins of 27 pairs of elemental metals, the main method differed from the resistances measured in cold, mostly sputtered multilayers by a factor of 1.8 on average, with 16 too high, and several off by over threefold. A magnet counted by a quarter of the sum of its two spins' resistances. Without the 4 pairs that mix most in those samples the mean factor was 1.6. Where two pairs' measurements differ by over 75%, it ordered them rightly 83% of the time. Through a layer of h-BN it was many orders of magnitude under the one measurement, whose transferred sheet may not have been in clean contact. We found no usable measurement for a conducting liner, a residue or a compound's join. As a second code, SIESTA with TBtrans repeated 88 of our smaller junctions in PBEsol, on the same structures and by the same formula. Of those, 53 had a liner or residue, and 81 were drawn at random. It gave no result on 2 more. It hadn't finished 2 more. Our DFT code's whole resistance differed from SIESTA's by a median 1.9%, and by at most 17%.", "adhesion": "Works of adhesion missed our lab check, on 12 similar pairs, nearly all with Cu. Clean cells at 0 K differed from the measurements, most of which were made hot, by 99% of their size on average (10 too high).", "our_tests_of_these_stacks": "In 12 stacks, longer leads with refined k-points moved the resistance by under 4%, but by 9% through graphene. In eight, denser k-points moved the work by under 1%. Relaxing 4 Å more of each lead moved the work by up to 3%, and the resistance by up to 4% in six joins and by 5, 9 and 21% through three crystalline films. In 12 joins drawn at random, a search of twice the effort from another seed found a form over 0.01 J/m² lower once, by 0.02 J/m². Another orientation can change both values far more.", "limits": "A real join is often rough, mixed or contaminated. A small repeat has no widely spaced misfit dislocations, and fixes the crystals' orientation and strain."}, "layers_in_r²SCAN": {"lower W": {"crystal": "bcc", "surface_cells": 14, "principal_strains_in_the_plane_percent": [1.6, 0.5], "strain_along_the_normal_percent": -0.8}, "upper Al": {"crystal": "fcc", "surface_cells": 15, "principal_strains_in_the_plane_percent": [-0.5, -1.5], "strain_along_the_normal_percent": 0.8, "least_angle_between_its_closest_rows_and_those_of_the_crystal_below_deg": 11}, "atoms_added_to_the_lower_and_the_upper_lead's_perfect_face": [0, -1]}, "resistance": {"by_method": {"r²SCAN": {"specific_resistance_fOhm_m2": 2.13, "conductance_per_fOhm_m2": 0.3205, "perfect_crystal's_ballistic_conductance_per_fOhm_m2": {"lower W": 0.781, "upper Al": 1.43}, "percent_of_channels_reflected": {"lower W": 59.0, "upper Al": 77.6}, "percent_that_must_reflect_for_want_of_a_channel_at_the_same_wavevector_of_this_cell": {"lower W": 0.0, "upper Al": 45.0}, "change_in_the_resistance_on_every_other_k_point_percent": -0.7}, "PBEsol": {"specific_resistance_fOhm_m2": 1.79, "conductance_per_fOhm_m2": 0.3705, "perfect_crystal's_ballistic_conductance_per_fOhm_m2": {"lower W": 0.86, "upper Al": 1.51}, "percent_of_channels_reflected": {"lower W": 56.9, "upper Al": 75.4}, "percent_that_must_reflect_for_want_of_a_channel_at_the_same_wavevector_of_this_cell": {"lower W": 0.0, "upper Al": 43.0}, "change_in_the_resistance_on_every_other_k_point_percent": -0.8}, "LAK": {"specific_resistance_fOhm_m2": 2.53, "conductance_per_fOhm_m2": 0.2762, "perfect_crystal's_ballistic_conductance_per_fOhm_m2": {"lower W": 0.678, "upper Al": 1.4}, "percent_of_channels_reflected": {"lower W": 59.3, "upper Al": 80.3}, "percent_that_must_reflect_for_want_of_a_channel_at_the_same_wavevector_of_this_cell": {"lower W": 0.0, "upper Al": 52.0}, "change_in_the_resistance_on_every_other_k_point_percent": -0.6}, "PBEsol+SOC": {"specific_resistance_fOhm_m2": 2.0, "conductance_per_fOhm_m2": 0.3319, "perfect_crystal's_ballistic_conductance_per_fOhm_m2": {"lower W": 0.73, "upper Al": 1.51}, "percent_of_channels_reflected": {"lower W": 54.5, "upper Al": 78.0}, "percent_that_must_reflect_for_want_of_a_channel_at_the_same_wavevector_of_this_cell": {"lower W": 0.0, "upper Al": 52.0}, "change_in_the_resistance_on_every_other_k_point_percent": -0.9}}, "range_across_methods_as_percent_of_their_mean": 35.1, "what_it_adds_to_a_via_of_10_by_10_nm_in_r²SCAN_ohm": 21.3, "specific_resistance_if_the_join_scattered_every_electron_at_random_from_r²SCAN's_leads_fOhm_m2": 0.99}, "adhesion": {"lower W | upper Al": {"work_of_adhesion_J_m2": {"r²SCAN": 4.05, "PBEsol": 4.15, "RPBE": 3.48}, "work_functions_of_the_parted_faces_in_r²SCAN_eV": {"lower half": 4.79, "upper half": 4.11}}}, "with_copper_for_comparison": {"Cu(111) | W(110)": {"specific_resistance_fOhm_m2": {"r²SCAN": 3.02, "PBEsol": 2.52, "LAK": 4.1, "PBEsol+SOC": 2.96}, "work_of_adhesion_J_m2": {"r²SCAN": 3.84, "PBEsol": 4.06, "RPBE": 3.1}}, "Cu(111) | Al(111)": {"specific_resistance_fOhm_m2": {"r²SCAN": 0.381, "PBEsol": 0.328, "LAK": 0.408}, "work_of_adhesion_J_m2": {"r²SCAN": 2.55, "PBEsol": 2.68, "RPBE": 1.96}}}, "bonds_and_charges_in_r²SCAN": {"lower W | upper Al": {"spacing_of_the_two_first_layers_A": 2.13, "their_ranges_of_heights_A": [0.05, 0.07], "pairs_of_the_two_materials": {"W-Al": {"shortest_A": 2.61, "within_3.19_A": {"per_nm2": 42.4, "mean_A": 2.77}}}, "atoms_at_the_interface": {"lower W": {"W": {"atoms": 14}}, "upper Al": {"Al": {"atoms": 14}}}}, "the leads' deeper relaxed planes": {"lower W": {"W": {"atoms": 28}}, "upper Al": {"Al": {"atoms": 30}}}}, "structure": {"about": "The relaxed slab. Its first 28 atoms and its next 30 are perfect crystal, which the lower and the upper lead continue.", "cell_A": [[8.3536, 0.0, 0.0], [1.4685, 12.153, 0.0], [0.0, 0.0, 34.0]], "atoms_A": [["W", 6.177, 1.736, 8.722], ["W", 7.088, 4.34, 8.722], ["W", 7.999, 6.945, 8.722], ["W", 8.911, 9.549, 8.722], ["W", 0.0, 0.0, 8.722], ["W", 0.911, 2.604, 8.722], ["W", 1.823, 5.208, 8.722], ["W", 2.734, 7.813, 8.722], ["W", 3.645, 10.417, 8.722], ["W", 3.088, 0.868, 8.722], ["W", 4.0, 3.472, 8.722], ["W", 4.911, 6.076, 8.722], ["W", 5.822, 8.681, 8.722], ["W", 6.734, 11.285, 8.722], ["W", 7.721, 2.17, 6.5], ["W", 8.632, 4.774, 6.5], ["W", 1.19, 7.379, 6.5], ["W", 2.101, 9.983, 6.5], ["W", 1.544, 0.434, 6.5], ["W", 2.456, 3.038, 6.5], ["W", 3.367, 5.642, 6.5], ["W", 4.278, 8.247, 6.5], ["W", 5.19, 10.851, 6.5], ["W", 4.632, 1.302, 6.5], ["W", 5.544, 3.906, 6.5], ["W", 6.455, 6.511, 6.5], ["W", 7.367, 9.115, 6.5], ["W", 8.278, 11.719, 6.5], ["Al", 5.556, 7.905, 24.602], ["Al", 2.772, 7.905, 24.602], ["Al", 8.341, 7.905, 24.602], ["Al", 6.964, 10.335, 24.602], ["Al", 4.179, 10.335, 24.602], ["Al", 1.395, 10.335, 24.602], ["Al", 6.903, 0.613, 24.602], ["Al", 4.118, 0.613, 24.602], ["Al", 1.334, 0.613, 24.602], ["Al", 8.31, 3.044, 24.602], ["Al", 5.526, 3.044, 24.602], ["Al", 2.741, 3.044, 24.602], ["Al", 1.364, 5.474, 24.602], ["Al", 6.933, 5.474, 24.602], ["Al", 4.149, 5.474, 24.602], ["Al", 6.952, 8.718, 26.927], ["Al", 4.167, 8.718, 26.927], ["Al", 1.383, 8.718, 26.927], ["Al", 8.359, 11.148, 26.927], ["Al", 5.575, 11.148, 26.927], ["Al", 2.79, 11.148, 26.927], ["Al", 8.298, 1.426, 26.927], ["Al", 5.514, 1.426, 26.927], ["Al", 2.729, 1.426, 26.927], ["Al", 1.352, 3.857, 26.927], ["Al", 6.921, 3.857, 26.927], ["Al", 4.137, 3.857, 26.927], ["Al", 2.76, 6.287, 26.927], ["Al", 8.329, 6.287, 26.927], ["Al", 5.544, 6.287, 26.927], ["W", 1.544, 0.427, 15.355], ["W", 2.437, 3.029, 15.358], ["W", 3.336, 5.636, 15.378], ["W", 4.265, 8.252, 15.398], ["W", 5.207, 10.871, 15.403], ["W", 4.655, 1.327, 15.395], ["W", 5.545, 3.927, 15.389], ["W", 6.446, 6.526, 15.387], ["W", 7.373, 9.126, 15.376], ["W", 8.298, 11.725, 15.36], ["W", 7.729, 2.168, 15.349], ["W", 8.62, 4.765, 15.351], ["W", 1.177, 7.368, 15.357], ["W", 2.101, 9.976, 15.36], ["W", 3.097, 0.867, 13.168], ["W", 4.002, 3.473, 13.169], ["W", 4.907, 6.079, 13.174], ["W", 5.819, 8.683, 13.176], ["W", 6.733, 11.287, 13.172], ["W", 6.174, 1.738, 13.166], ["W", 7.08, 4.342, 13.164], ["W", 7.991, 6.944, 13.163], ["W", 8.909, 9.545, 13.16], ["W", 0.003, -0.006, 13.155], ["W", 0.911, 2.599, 13.154], ["W", 1.82, 5.205, 13.16], ["W", 2.736, 7.81, 13.168], ["W", 3.654, 10.415, 13.17], ["W", 4.633, 1.302, 10.954], ["W", 5.542, 3.907, 10.954], ["W", 6.453, 6.512, 10.956], ["W", 7.365, 9.115, 10.955], ["W", 8.277, 11.718, 10.953], ["W", 7.72, 2.169, 10.951], ["W", 8.631, 4.774, 10.952], ["W", 1.19, 7.378, 10.954], ["W", 2.103, 9.981, 10.954], ["W", 1.547, 0.432, 10.952], ["W", 2.457, 3.038, 10.952], ["W", 3.367, 5.643, 10.955], ["W", 4.279, 8.247, 10.956], ["W", 5.19, 10.851, 10.956], ["Al", 2.808, 6.292, 19.882], ["Al", 8.353, 6.245, 19.94], ["Al", 5.583, 6.244, 19.996], ["Al", 4.157, 8.716, 19.834], ["Al", 1.36, 8.722, 19.926], ["Al", 6.959, 8.683, 19.926], ["Al", 5.516, 11.119, 19.871], ["Al", 2.733, 11.173, 19.971], ["Al", 8.33, 11.14, 19.903], ["Al", 5.488, 1.364, 19.97], ["Al", 2.709, 1.427, 20.043], ["Al", 8.294, 1.433, 19.943], ["Al", 6.935, 3.791, 19.988], ["Al", 4.159, 3.829, 20.056], ["Al", 1.392, 3.861, 19.951], ["Al", 4.157, 7.104, 22.261], ["Al", 1.384, 7.086, 22.254], ["Al", 6.956, 7.09, 22.287], ["Al", 5.553, 9.513, 22.247], ["Al", 2.781, 9.508, 22.256], ["Al", 8.345, 9.515, 22.278], ["Al", 6.953, 11.926, 22.278], ["Al", 4.181, 11.931, 22.29], ["Al", 9.737, 11.948, 22.3], ["Al", 6.9, 2.212, 22.299], ["Al", 4.128, 2.216, 22.321], ["Al", 1.326, 2.238, 22.318], ["Al", 8.325, 4.657, 22.283], ["Al", 5.55, 4.659, 22.314], ["Al", 2.749, 4.681, 22.3], ["Al", 3.564, 10.563, 17.488], ["Al", 3.01, 1.011, 17.46], ["Al", 3.866, 3.644, 17.459], ["Al", 4.768, 6.294, 17.485], ["Al", 5.768, 8.965, 17.501], ["Al", 6.772, 11.652, 17.519], ["Al", 6.212, 2.148, 17.526], ["Al", 7.052, 4.748, 17.519], ["Al", 7.939, 7.294, 17.509], ["Al", 8.867, 9.821, 17.503], ["Al", 8.32, 0.215, 17.506], ["Al", 0.813, 2.806, 17.507], ["Al", 1.656, 5.404, 17.52], ["Al", 2.591, 7.985, 17.512]]}, "run_times": ["r²SCAN relaxation of a bulk crystal, in our DFT code, 2 runs (1 atoms): 4 to 5 s each on 8 vCPUs (AMD EPYC).", "r²SCAN relaxation of the bulk crystals on their common plane lattice, in our DFT code (1 atoms): 27 s on 16 vCPUs (AMD EPYC).", "search for the stack's forms with the learned potentials PET-MAD-XS and PET-MAD, 2 runs (144 atoms): 715 to 737 s each on 16 vCPUs (AMD EPYC, Intel Xeon).", "r²SCAN relaxation of the stack, in our DFT code, 7 runs (142 to 145 atoms): 142 to 713 s each on 32 vCPUs (AMD EPYC, Intel Xeon).", "r²SCAN single point of a strained bulk crystal, in our DFT code (1 atoms): 35 s on 16 vCPUs (AMD EPYC).", "r²SCAN single point, in our DFT code (144 atoms): 46 s on one H100.", "r²SCAN relaxation of one of the parted halves, in our DFT code, 2 runs (70 to 75 atoms): 24 to 156 s each on 16 vCPUs (AMD EPYC).", "r²SCAN single point, in our DFT code, 2 runs (70 to 75 atoms): 130 to 700 s each on 16 vCPUs (AMD EPYC).", "PBEsol relaxation of a bulk crystal, in our DFT code, 2 runs (1 atoms): 4 s each on 8 vCPUs (AMD EPYC).", "PBEsol single point, in our DFT code, 2 runs (70 to 75 atoms): 152 to 396 s each on 16 vCPUs (AMD EPYC, Intel Xeon).", "RPBE relaxation of a bulk crystal, in our DFT code, 2 runs (1 atoms): 5 s each on 8 vCPUs (AMD EPYC).", "RPBE single point, in our DFT code, 2 runs (70 to 75 atoms): 88 to 469 s each on 16 vCPUs (AMD EPYC).", "PBEsol single point, in our DFT code (144 atoms): 37 s on one H100.", "RPBE single point, in our DFT code (144 atoms): 28 s on one H100.", "PBEsol single point of a strained bulk crystal, in our DFT code (1 atoms): 24 s on 16 vCPUs (AMD EPYC).", "RPBE single point of a strained bulk crystal, in our DFT code (1 atoms): 20 s on 16 vCPUs (AMD EPYC).", "r²SCAN transmission in our DFT code (274 atoms): 97 s on one H100.", "PBEsol transmission in our DFT code (274 atoms): 101 s on one H100.", "LAK transmission in our DFT code (274 atoms): 169 s on one H100.", "PBEsol+SOC transmission in our DFT code (274 atoms): 658 s on one H100."]}